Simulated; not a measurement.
{"formula": "CuScSe2", "space_group": "C2/m", "property": "orbital make-up of the electronic states", "method": {"name": "r²SCAN, with Löwdin's projections of the states", "program": "our DFT code", "known_error": "In our tests on 61 crystals, our DFT code and VASP agreed within 0.05 eV on a centre and 1 point on a share nine times in ten, but another choice of orbitals often changes a share by 10 to 60% of itself, and typically moves a centre by 0.1 eV, or by 0.3 for an early metal's d and 0.7 for a metal's p."}, "notes": ["Our DFT code projects the states on free atoms' orbitals, made orthogonal by Löwdin's method, and our own script averages over energy, so counts and shares are approximate.", "A shell's centre is the mean energy of the middle 80% of its filled states, over all its element's atoms, and its marks are the means around their 10% and 90% points. Its count includes its share of the bonds, so a formally empty shell has one too.", "Energies are from the valence-band top, and states are counted down to −12 eV, or −17 for Sc 3d and Se 4p. A shell may have gaps between its marks, so its centre is a mean and needn't be a level. Weight in a distant band can pull a mark far out, and the centre too.", "The shares of the highest filled and the lowest empty state are means over any states that are degenerate with them. Those within 0.3 eV can differ, since a flatter band nearby can outweigh that state.", "The rest of the states lies in shells that aren't named, such as most elements' outer s, or in no orbital, as between the atoms. Most metals' empty p shells aren't projected on, so their neighbours' counts and shares take in part of that weight.", "The d shell of Sc is wide enough to take in part of the neighbours' states, so its weight in the filled states can be too high.", "These states are calculated without spin–orbit coupling, which would split Se 4p.", "The remaining notes are on the crystal's structure and ground state.", "r²SCAN puts Cu's and Ag's filled d levels too high, so such a compound's gap is typically 0.6 to 1.1 eV too narrow, and can close."], "caution": "The crystal's structure or ground state is in some doubt; see the notes after the results.", "structure": {"cell": {"a": 14.423, "b": 3.898, "c": 6.697, "beta": 116.62}, "sites": [["Cu", "4i", 0.1878, 0, 0.5295], ["Sc", "2a", 0, 0, 0], ["Sc", "2d", 0, 0.5, 0.5], ["Se", "4i", 0.1164, 0, 0.7882], ["Se", "4i", 0.3769, 0, 0.7216]], "relaxed_in": "r²SCAN", "starting_structure": "a calculated one from the Open Quantum Materials Database"}, "values": {"filled_shells": {"Cu 3d": {"electrons_per_atom": 9.8, "centre_eV": -2.35, "lower_mark_eV": -4.0, "upper_mark_eV": -1.1}, "Sc 3d": {"electrons_per_atom": 1.7, "centre_eV": null, "lower_mark_eV": null, "upper_mark_eV": -1.1}, "Se 4p": {"electrons_per_atom": 4.8, "centre_eV": -3.33, "lower_mark_eV": -5.4, "upper_mark_eV": -1.0}}, "shares_within_0.3_eV_of_the_valence_band_top_percent": {"Se 4p": 66, "Cu 3d": 28, "Sc 3d": 4, "the rest": 2}, "shares_within_0.3_eV_of_the_conduction_band_bottom_percent": {"Sc 3d": 79, "Se 4p": 7, "Cu 3d": 5, "the rest": 9}, "shares_of_the_highest_filled_state_percent": {"Se 4p": 72, "Cu 3d": 27, "the rest": 1}, "shares_of_the_lowest_empty_state_percent": {"Sc 3d": 84, "Cu 3d": 3, "Se 4p": 3, "the rest": 10}}, "ground_state": {"method": "r²SCAN", "program": "our DFT code", "energy_above_hull_meV_per_atom": 35, "magnetic_order": "none"}, "notes_on_the_results": {"notes": ["Part of Sc 3d lies far down, among the s bands, which pull its lower mark down to −8.8 eV, and can pull its centre too, which comes out at −2.98 eV, so neither is given as a value.", "The remaining notes are on the crystal's structure and ground state.", "The crystal lies 35 meV per atom above another structure of this formula, one from the Materials Project in space group C2/m too but with its atoms arranged differently."]}, "run_times": {"this_property": ["Our DFT code, r²SCAN single point with density of states (8 atoms, 320 k-points, 2,250-point k-mesh for the density of states): 34 s on 16 vCPUs (AMD EPYC)."]}}